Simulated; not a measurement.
{"formula": "Zr2Al5Si", "space_group": "Pbam", "property": "electric field gradients and quadrupole couplings", "method": {"name": "r²SCAN", "program": "dft", "known_error": "In our tests on 74 crystals, 83 quadrupole couplings of various elements lay typically 10% from the measured ones, and within 25% four times in five, though small ones can be far off."}, "notes": ["The gradients are for atoms at rest. Vzz is the tensor's principal value of largest size. A coupling is the size of eQVzz/h, for the isotope's tabulated quadrupole moment Q (Stone, IAEA, INDC(NDS)-0833, 2021). A site's number counts its element's sites in the structure's order."], "caution": "Some of these results are doubtful; see the notes after them.", "values": {"sites": {"Zr": {"Vzz_1e21_V_per_m2": 0.49, "asymmetry": 0.46, "isotope": "91Zr", "quadrupole_coupling_size_MHz": 2.1, "highest_NQR_line_MHz": 0.606}, "Al1": {"Vzz_1e21_V_per_m2": 1.75, "asymmetry": 0.28, "Vzz_axis": "at 45° to its shortest bond (to Al)", "isotope": "27Al", "quadrupole_coupling_size_MHz": 6.21, "highest_NQR_line_MHz": 1.83}, "Al2": {"Vzz_1e21_V_per_m2": 1.76, "asymmetry": 0.51, "Vzz_axis": "along c", "isotope": "27Al", "quadrupole_coupling_size_MHz": 6.24, "highest_NQR_line_MHz": 1.79}, "Al3": {"Vzz_1e21_V_per_m2": 1.98, "asymmetry": 0.1, "Vzz_axis": "at 45° to its shortest bond (to Al)", "isotope": "27Al", "quadrupole_coupling_size_MHz": 7.01, "highest_NQR_line_MHz": 2.1}, "Si": {"Vzz_1e21_V_per_m2": 4.78, "asymmetry": 0.0}}}, "structure": {"cell": {"a": 5.8, "b": 11.584, "c": 3.997}, "sites": [["Zr", "4g", 0.2302, 0.3803, 0], ["Al", "2b", 0, 0, 0.5], ["Al", "4g", 0.2337, 0.1286, 0], ["Al", "4h", 0.0147, 0.7506, 0.5], ["Si", "2d", 0, 0.5, 0.5]], "relaxed_in": "r²SCAN", "starting_structure": "a calculated one from the Alexandria database"}, "ground_state": {"method": "r²SCAN", "program": "dft", "energy_above_hull_meV_per_atom": 93, "magnetic_order": "none"}, "notes_on_the_results": {"notes": ["By Löwdin's projections, Al1's p orbital along the axis of Vzz holds 0.65 electrons, and the two across it 0.75 each on average; Al2's p orbital along the axis of Vzz holds 0.65 electrons, and the two across it 0.75 each on average; Al3's p orbital along the axis of Vzz holds 0.65 electrons, and the two across it 0.76 each on average. These counts move charge from anions to cations, so they compare only between sites with like neighbours, and to about 0.03 electron. In our tests an imbalance of under 0.2 electron followed the gradient poorly.", "At Zr and Si, a coarser mesh of k-points may change the gradient by up to a quarter, or by 0.04 × 10²¹ V/m² where it is small."]}, "run_times": {"this_property": ["r²SCAN single point with electric field gradients, 2 runs (16 atoms): 4 s (324 k-points) and 10 s (704 k-points) on 16 vCPUs (AMD EPYC).", "r²SCAN single point (16 atoms, 324 k-points): 8 s on 16 vCPUs (AMD EPYC).", "Together these used 5.9 vCPU-minutes."]}}